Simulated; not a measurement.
{"formula": "MgWO4", "space_group": "P2/c", "property": "a first look at the mean thermal expansion and, from orthorhombic up, each axis's", "method": {"name": "quasi-harmonic phonons in a learned potential, starting from the crystal as relaxed in r²SCAN", "program": "the learned potential PET-OMAD", "settings": {"potential": "PET-OMAD"}, "run_in": "PET-OMAD", "by_quantity": ["bulk modulus: PET-OMAD, Reuss's bound at 300 K, on a structure that the potential relaxed and DFT didn't", "Grüneisen parameter: PET-OMAD, quasi-harmonic to first order, on a structure that the potential relaxed and DFT didn't, at 300 K", "heat capacity: PET-OMAD, quasi-harmonic to first order, at constant pressure, on a structure that the potential relaxed and DFT didn't, at 300 K", "linear thermal expansion: PET-OMAD, quasi-harmonic to first order, on a structure that the potential relaxed and DFT didn't, at 300 K; a mean over directions", "mean linear thermal expansion: PET-OMAD, quasi-harmonic to first order, on a structure that the potential relaxed and DFT didn't; a mean over directions"], "in_general": "The potential, not DFT, relaxes the crystal, whose phonons are calculated with it pulled and pushed. Grüneisen's relation gives the expansion, at the volume of 0 K. A potential's phonons can change erratically with strain. Which axis expands most is often wrong. The potential gives the forces and stresses. Our own scripts relax the crystal and take its compliance and force constants by finite differences, phonopy interpolates those, and the scripts sum over the modes.", "caveats": ["This first-order formula was chosen here over the full quasi-harmonic one because it matched measured expansions better, and this crystal may have been among those compared."]}, "values": {"mean_linear_thermal_expansion_at_300_K_by_a_learned_potential_in_10⁻⁶/K": 7.4, "mean_linear_thermal_expansion_from_300_to_1000_K_by_a_learned_potential_in_10⁻⁶/K": 8.9, "mean_Grüneisen_parameter_at_300_K_by_a_learned_potential": 1.08, "thermal_pressure_coefficient_at_300_K_by_a_learned_potential_in_MPa/K": 2.98, "Reuss_bulk_modulus_at_300_K_by_a_learned_potential_in_GPa": "132.6 (and 139.8 at 0 K without vibrations)", "heat_capacity_at_constant_pressure_at_300_K_by_a_learned_potential_in_J/(K·mol_of_atoms)": 18.5, "thermal_expansion_along_a_at_300_K_by_a_learned_potential_in_10⁻⁶/K": null, "thermal_expansion_along_b_at_300_K_by_a_learned_potential_in_10⁻⁶/K": null, "thermal_expansion_along_c_at_300_K_by_a_learned_potential_in_10⁻⁶/K": null}, "structure": {"cell": {"a": 4.685, "b": 5.687, "c": 4.923, "beta": 90.5}, "sites": [["Mg", "2e", 0, 0.1712, 0.25], ["W", "2f", 0.5, 0.6827, 0.25], ["O", "4g", 0.243, 0.1229, 0.5995], ["O", "4g", 0.284, 0.3925, 0.0634]], "relaxed_in": "r²SCAN", "starting_structure": "a measured one from the Crystallography Open Database"}, "notes_on_the_results": {"notes": ["Thermal expansion, quasi-harmonic to first order, in the learned potential PET-OMAD, which learned PBEsol. The potential itself relaxed the crystal, to 10.96 Å³ per atom, and every value here is for that structure, which DFT didn't relax. The phonons are on a dense mesh, with the crystal pulled and pushed a little. This tool gives the axes only where the symmetry is clearly orthorhombic or higher. It leaves out electrons, spins, defects, melting and other changes of phase, and any anharmonicity beyond the modes' shift with strain.", "At 300 K the mean linear coefficient is 7.4 × 10⁻⁶/K. The mean coefficient is 2.6 at 100 K, 5.7 at 200 K, 8.2 at 400 K, 8.7 at 500 K, 9.2 at 700 K, 9.5 at 1000 K and 9.6 at 1300 K, and averages 8.9 from 300 to 1000 K. The modes and the stiffness are kept as at 0 K, so a real crystal's coefficient usually rises further when hot.", "At 300 K the coefficient is the mean Grüneisen parameter, 1.08, times the heat capacity, 2.75 J/(K cm³), over three times the bulk modulus, 134.9 GPa by Reuss's bound, all at the volume that zero-point motion gives at 0 K. The first two multiply to the thermal pressure coefficient, by which the pressure rises at fixed volume: 2.98 MPa/K.", "The lowest third of the modes, at 173 cm⁻¹ on average and with 42% of their kinetic energy on W, have a Grüneisen parameter of 0.87, and add 2.5 × 10⁻⁶/K to the mean coefficient. For the middle third (342 cm⁻¹, 66% on O) those are 1.34 and 3.3, and for the highest (667 cm⁻¹, 94% on O) 1.05 and 1.5.", "Zero-point motion changes the static crystal's volume by +0.80%, and warming to 300 K by a further +0.36%. That takes the bulk modulus from the static crystal's 139.8 GPa to 132.6. The heat capacity at 300 K is 18.3 J/(K·mol of atoms) at constant volume, and 18.5 at constant pressure."]}, "run_times": {"this_calculation": ["The learned potential PET-OMAD, relaxation (12 atoms): 10 s on 4 vCPUs (AMD EPYC).", "The learned potential PET-OMAD, relaxation, and quasi-harmonic phonons in supercells (12-atom unit cell): 1.7 min on 4 vCPUs (AMD EPYC).", "Together these used 7.6 vCPU-minutes."]}}